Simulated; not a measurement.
{"molecule": "BCl(OH)", "what": "The cross section and rate for the ionisation of chloro(hydroxo)boron by electrons, with its polarisability, in the gas", "formula": "HBClO", "ligands": {"OH": "hydroxo"}, "about": "Each species is calculated as one molecule in vacuum, in its lowest form found. Molecules are chosen to fill series, and some have never been made.", "series": ["The ions of MCl(OH), in the gas", "The ions of B(OH)X, in the gas", "The ions of BClX, in the gas", "The ions of BClₙ(OH), in the gas", "The ions of BCl₂₋ₙ(OH)ₙ, in the gas", "The ions of BCl(OH)ₙ, in the gas"], "method": {"structure": "The lowest form found of the neutral, a doublet, from starts that the learned potential OrbMol-v2 proposed. It was relaxed in ωB97X-D3(BJ), in PySCF.", "cross_section": "The binary-encounter-Bethe (BEB) model of Kim and Rudd (Phys. Rev. A 50, 3954), a formula with no fitted constant, on the binding and kinetic energies of Hartree–Fock orbitals from PySCF 2.15.1. Those are in def2-TZVP. The level with the largest share (97%) of the orbital that ωB97X-D3(BJ)'s ion lacks is moved to ωB97M-V's vertical ionisation energy, as is any that lies above that, and the others keep Hartree–Fock's energies, which are often too deep. The rates depend strongly on those levels, so they're rougher than the peak. It's the total over all the ions that a collision gives, but leaves out excitation followed by autoionisation. Orbitals of like energies are listed together. Atoms beyond Ne have that basis uncontracted, and SBKJC core potentials, after Huo and Kim (Chem. Phys. Lett. 319, 576). Ionisation from those cores is left out.", "on_G₀W₀'s_levels": "The same sum, on ωB97X-D3(BJ)'s orbitals in that basis, with their binding energies from PySCF's G₀W₀ (density-fitted, by analytic continuation), and with no level moved. Each estimates a band of the photoelectron spectrum, without spin–orbit coupling, though beyond about 20 eV a real band often breaks up into satellites. Levels that DFT puts deeper than 40 eV only keep DFT's energies, and are marked so. A level's make-up is Löwdin's, in the free atoms' orbitals. Each spin has levels of its own, which only roughly stand for the ion's multiplets.", "dipole_and_polarisability": "ωB97M-V without its VV10 term, in PySCF, with all electrons in x2c-TZVPPall and diffuse functions. The polarisability is the electronic part alone, from the dipole in small static fields."}, "checks_against_measurements": ["On 13 measured peak cross sections of main-group molecules (etchants, CO2 and halides of Si, Ga, Ge and Sn), BEB on Hartree–Fock's levels is off by a mean of 1.54 Å² (20.6%), and it misses the limits that were set beforehand (20% in values, 50% in their differences, and 85% of those with the right sign). Its mean signed error is -9.8%, and its largest is 3.71 Å². Its differences between related molecules are 38% off, and 10 of the 11 that are clearly not zero have the right sign. On those 13, BEB on G₀W₀'s levels is off by 22.7%, and misses the limits too. On 7 more (alcohols, oxides of nitrogen and C2H2), which are too few to judge, the two are off by 12.5% and 20.6%, or 16.1% and 19.5% with a rough value for SiMe4.", "The rates, and the cross sections away from the peak, aren't checked.", "On 240 measured photoelectron bands up to 20 eV, of 50 small closed-shell molecules with no metal (matched in order), G₀W₀ is off by a mean of 0.24 eV (1.6%) and at most 1.0 eV, which passes the limit of 3% that was set beforehand. On 58 measured first bands of closed shells, many with heavy atoms, G₀W₀ is off by a mean of 0.15 eV (1.3%) and at most 0.5 eV, which passes the limit of 3% that was set beforehand. Radicals' aren't checked.", "On 16 measured polarisabilities (of hydrides, halides, three metallocenes and OsO4), ωB97M-V is off by a mean of 0.31 Å³ (3.6%), which passes the limit of 6% that was set beforehand, as do its trends. It had no case like this one, so this counts as unchecked."], "vertical_ionisation_energy_eV": {"ωB97M-V": 8.56, "PBE0-D3(BJ)": 8.8, "r²SCAN-D4": 8.81, "B2GP-PLYP-D3(BJ)": 8.68, "CCSD(T)": 8.67}, "Hartree–Fock_orbitals_[binding_eV,kinetic_eV,electrons]": [[9.8, 30.6, 1, "moved to the ionisation energy"], [12.9, 25.1, 2], [12.9, 27.0, 1], [13.3, 25.8, 1], [15.8, 52.5, 2], [15.9, 28.7, 1], [16.7, 31.5, 1], [16.8, 59.4, 1], [17.9, 54.1, 1], [21.5, 51.1, 2], [30.3, 16.1, 2], [38.3, 72.7, 2], [209.4, 296.8, 2], [560.8, 794.4, 2]], "BEB_cross_section_Å²": {"10 eV": 0.144, "12 eV": 0.341, "15 eV": 0.897, "20 eV": 2.25, "30 eV": 4.33, "50 eV": 6.11, "70 eV": 6.53, "100 eV": 6.41, "200 eV": 5.14, "500 eV": 3.05, "1000 eV": 1.85}, "its_peak": {"eV": 76, "Å²": 6.55}, "BEB_rate_coefficient_for_Maxwellian_electrons_m³_per_s": {"kT = 2 eV": {"value": 2e-16, "with_the_methods'_highest_and_lowest_ionisation_energies": [1.7e-16, 2e-16]}, "kT = 3 eV": {"value": 1.4e-15, "with_the_methods'_highest_and_lowest_ionisation_energies": [1.3e-15, 1.4e-15]}, "kT = 5 eV": {"value": 8.5e-15, "with_the_methods'_highest_and_lowest_ionisation_energies": [8.1e-15, 8.5e-15]}, "kT = 10 eV": {"value": 4.4e-14, "with_the_methods'_highest_and_lowest_ionisation_energies": [4.3e-14, 4.4e-14]}}, "on_G₀W₀'s_levels": {"G₀W₀_levels_[binding_eV,kinetic_eV,electrons,make-up]": [[8.9, 31.3, 1, "34% B 2p, 32% B 2s"], [12.4, 25.1, 1, "91% Cl 3p"], [12.5, 30.2, 2, "82% Cl 3p"], [12.7, 26.4, 1, "86% Cl 3p"], [14.6, 49.7, 2, "72% O 2p"], [15.3, 34.7, 1, "58% Cl 3p, 22% O 2p"], [15.4, 54.4, 1, "65% O 2p"], [15.7, 39.6, 1, "47% Cl 3p, 34% O 2p"], [16.1, 47.7, 1, "48% O 2p, 20% Cl 3p"], [20.1, 51.7, 2, "66% O 2p"], [25.9, 16.4, 2, "76% Cl 3s"], [33.2, 73.5, 2, "69% O 2s"], [188.8, 296.4, 2, "100% B 1s", "DFT's"], [524.4, 793.8, 2, "100% O 1s", "DFT's"]], "BEB_cross_section_Å²": {"10 eV": 0.101, "12 eV": 0.282, "15 eV": 0.937, "20 eV": 2.48, "30 eV": 4.73, "50 eV": 6.64, "70 eV": 7.07, "100 eV": 6.92, "200 eV": 5.53, "500 eV": 3.26, "1000 eV": 1.98}, "its_peak": {"eV": 76, "Å²": 7.09}, "BEB_rate_coefficient_for_Maxwellian_electrons_m³_per_s": {"kT = 2 eV": 1.8e-16, "kT = 3 eV": 1.4e-15, "kT = 5 eV": 9.1e-15, "kT = 10 eV": 4.8e-14}, "agreement": "Its first level, at 8.88 eV, is 4% above ωB97M-V's vertical ionisation energy. Its peak is 8% above that on Hartree–Fock's levels, and its rate at kT = 3 eV is 1% above theirs."}, "in_ωB97M-V": {"dipole_moment_D": 2.0, "mean_polarisability_Å³": 5.55}, "atoms_in_ωB97X-D3(BJ)_Å": "B 0.000 0.000 0.000; Cl -0.773 -1.071 -1.140; O -0.124 -0.159 1.325; H 0.350 0.501 1.840", "run_times": ["ωB97X-D3(BJ) relaxations of a neutral species, with its vibrations, and its single points in four functionals and with spin–orbit coupling, and its ions at that structure, its Hartree–Fock orbitals and its dipole in small fields, in PySCF (4 atoms): 76 s on 4 vCPUs (AMD EPYC).", "ωB97X-D3(BJ) single points of a neutral and its cation, with the neutral's Hartree–Fock orbitals and G0W0 levels, in PySCF (4 atoms): 23 s on 4 vCPUs (AMD EPYC)."]}